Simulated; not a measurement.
{"formula": "Be2C", "space_group": "Fm-3m", "property": "point defect", "of": {"defect": "interstitial H"}, "method": {"name": "HSE06 supercell at one k-point, with the atoms held where r²SCAN left them after a search in PBEsol, and corrected for its size", "program": "VASP 6.6.1, with our DFT code for the band gap and the permittivities, and pydefect 0.10.1 for the correction", "known_error": "Hydrogen's levels were 0.09 eV from measured ones on average in eight semiconductors."}, "notes": ["Charges from +1 to −1 were calculated, in a supercell of 108 atoms whose images lie 9.7 Å apart. There, at one mean-value k-point, away from Γ, VASP relaxed nine defect structures with PBEsol, and then, with r²SCAN, the best at each charge that the defect held. A relaxation stops, often at its first step in the second functional, once it is predicted to gain under 4 meV more in the first or 8 meV in the second, and that gain is counted. One that runs out of steps may have up to 50 meV left. The size correction (after Kumagai and Oba) uses a static permittivity of 14.5.", "Only the nearest neighbours are listed, so longer bonds may be left out.", "The remaining notes are on the crystal's structure and ground state.", "The gap in r²SCAN is typically 20 to 30% too narrow, by our tests."], "values": {"host_band_gap_eV": 1.91, "stable_charges": [1, -1], "transition_levels": [{"charges": "+1/-1", "above_valence_band_eV": 1.44, "below_conduction_band_eV": 0.47}]}, "structure": {"cell": {"a": 4.321}, "sites": [["Be", "8c", 0.25, 0.25, 0.25], ["C", "4a", 0, 0, 0]], "relaxed_in": "r²SCAN", "starting_structure": "a measured one from the Crystallography Open Database"}, "ground_state": {"method": "r²SCAN", "program": "our DFT code", "energy_above_hull_meV_per_atom": 0, "magnetic_order": "none"}, "notes_on_the_results": {"notes": ["VASP then ran HSE06 on three of the defect's structures and on the perfect cell, with the atoms held. Those are the states that were stable in r²SCAN or might become so, and the hybrid hasn't tested any other charge. The valence-band top is the perfect cell's highest level, moved by r²SCAN's step from its k-point to the true top, and the gap of 1.9 eV is HSE06's by our DFT code.", "As the Fermi level rises through the gap, the defect's charge goes from +1 to −1. (+1/−1) lies 1.44 eV above the valence-band top and 0.47 eV below the conduction-band bottom. It takes more than one electron at once (negative U), and there the charge 0 lies 0.45 eV higher by a hydrogen-like estimate.", "Counting from the valence-band top, the study from r²SCAN's energies, in the same gap, has (+1/−1) at 1.51 eV.", "At a charge of +1, it has 1 C at 1.08 Å. At a charge of −1, it has 8 Be at 1.83 Å."]}, "run_times": {"this_property": ["Our DFT code, r²SCAN single point (3 atoms, 432 k-points): 4 s on 4 vCPUs (AMD EPYC).", "Our DFT code, HSE06 single point with band energies (3 atoms, 432 k-points, bands at 1 k-point): 5 s on 16 vCPUs (AMD EPYC).", "Our DFT code, r²SCAN single point with band energies (3 atoms, 10×10×10 k-mesh, bands at 4 k-points): 4 s on 4 vCPUs (AMD EPYC).", "Our DFT code, r²SCAN DFPT Γ-point phonons, permittivity and Born charges with their ground state (3 atoms, 432 k-points, further k-points of its own for the field's response): 6 s on 4 vCPUs (AMD EPYC).", "pydefect, finite-size charge corrections, 11 runs: 2 to 3 s each on 4 vCPUs, summing to 24 s.", "Its runs, timed or not, include those on the perfect crystal, and the semilocal search for the defect's structures."]}}